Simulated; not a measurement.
{"what": "the N 1s XPS line at a defect", "defect": "a dangling bond on N, backed by two Si and one Ga", "place": "1.3 Å into the amorphous Si₃N₄ from interface 1, the Ga face, (0001), of GaN under Si₃N₄", "stack": "Si₃N₄ on the polar faces of GaN", "series": ["XPS lines: the dangling bond left at site 156 in a stack of Si₃N₄ on the polar faces of Al₀.₂₅Ga₀.₇₅N, and in stacks of the same bonding, by the channel's share of Al"], "model": "The clean cell has 292 atoms and is 11.5 × 11.5 Å in the plane. It repeats 12 Å of GaN and 11 Å of amorphous Si₃N₄, with no vacuum. In the plane the GaN has r²SCAN's lattice constant (a = 3.184 Å). The film is one small network of about 3.0 g/cm³, which stands in for the glass. 10% of its atoms are H, which its band edges and permittivity leave out. Interface 1 has 13 Ga–N bonds to the film. Interface 2 has seven N–Si bonds to the film, with three threefold N atoms left unbonded to it. Both faces' bonding was chosen by counting electrons, to fill every bond and to offset the crystal's polarisation. In r²SCAN the highest filled level, which lies mostly on N in the film, is 0.4 eV over the channel's valence edge. The cell has one twofold N atom, five fourfold N atoms and one fivefold Si atom. The cell is one of 48 networks that were annealed by switching bonds under a model of springs, with 21 H atoms on chosen sorts of site. The learned potential PET-MAD relaxed the lowest, and r²SCAN chose among eight for a low energy, a clean gap, a small field in the channel and a usual density. The cell was aged until 47 anneals and pushes with PET-MAD proposed nothing that r²SCAN put 0.01 eV lower. r²SCAN then relaxed its atoms and its period. A real interface has many local structures, and this is only one.", "method": "XPS binding energies by ΔSCF in VASP 6.6.1, with plane waves to 420 eV and PAW potentials, in the screened hybrid HSE06, the meta-GGA r²SCAN and the GGA PBEsol, each self-consistent. A binding energy is the total energy with one core electron taken from one atom, less the ground state's, with the atoms held. The valence electrons relax about the hole. The hole is spherical and has no spin, and the other core electrons are frozen, so there are no multiplets, spin–orbit splittings, satellites or widths. The structures were relaxed beforehand in our DFT code's HSE06. The runs have the one k-point (¼, ¼, ¼). The electron leaves the cell, and the hole's periodic images are removed by this study's own solution of Komsa and Pasquarello's model, with the layers' calculated optical permittivities. That leaves a lone hole at its nearest interface, with the thick layer on each side going on for ever, and with any layer of under 8.5 Å between them as it is. No layer has free carriers. The defect has the lowest form that a search found near its site, from starts that were built by rule or proposed by learned potentials. It's named as it was built, and its bonds show what it became. Only a few of the added and near atoms have a hole. Most near ones were picked for a bond to an added atom or for the largest change of their potential in our DFT code, so they aren't typical. Each charge has the spin that a search for lower electronic states found in our DFT code, and keeps it with the hole. Of the charges that stayed at the defect, those given are up to three that HSE06 has lowest as the Fermi level crosses the gap of GaN, with the one at its top, and the neutral one of a bare O vacancy. None under −4 was tried, and those over +4 only for some impurities and added protons. The defect's own images are removed by that model too, with static permittivities, and its cell is lined up with the clean stack at the far atoms. The PAW files are Ga_d, H, N and Si_GW. VASP's warning from BRMIX comes once, as a charged cell's run starts from neutral atoms' densities, and is harmless there. Where mixing didn't settle, a run went on by direct minimisation, and any error from FEXCP is that first try's.", "known_errors": "Against measurements, this study's HSE06 values (r²SCAN's at metals) were off on average by 0.32 eV (28.4%) in 55 shifts of atoms at interfaces or defects (with the right sign in 50 of the 51 of 0.3 eV or more), 0.33 eV (12.1%) in 16 shifts between layers (with the right sign in 16 of the 16 of 0.3 eV or more) and 0.42 eV (42% of a typical shift of 1 eV) in 38 lines counted from another element's or from a metal's Fermi level. Our marks are 25% with nine right signs in ten for each of the first two groups, and 0.5 eV for the third. By those, the first misses. Without GeO₂'s values, whose miss led us to change Ge's PAW file, the first group was 0.29 eV (26.6%) off, and the first misses. 49 more measured values have no calculated one. A measured peak's assignment to a bonding is itself often inferred, and some were measured on another shell, as Ga's and Ge's 3d. As a test of the frozen core, HSE06's shifts between gas molecules were set against all-electron ΔSCF in PySCF: N 1s was, on average over 5 shifts, 0.07 eV (2%) off. In r²SCAN, a cell of twice the area moved six shifts in three clean stacks by up to 0.04 eV (4% of a shift of 1 eV), and a 4 × 4 mesh of k-points by up to 0.01. A shift between two layers includes this model's interface dipole. Its error can only be judged from the band offsets, which have the functional's own error too. In our DFT code's HSE06 its barrier for holes from amorphous Si₃N₄ into GaN, at its (0001) face, is 0.10 eV (23%) over the median of 4 laboratories' measurements, which span 1.6 eV. In our DFT code's HSE06 its barrier for holes from GaN into amorphous Si₃N₄, at its (000-1) face, is 0.51 eV (11% of the latter layer's calculated gap) under the median of 2 laboratories' measurements. Over this study's defects the size checks average 0.02, 0.03 and 0.07 eV at charges 0, ±1 and ±2 (about 9, 3 and 6% of the initial-state changes), though far-reaching forms have none. At ±3 and ±4, where few have one, the correction for the defect's images averages 0.4 eV (25%). No higher charge has one, so those are the least sure. ", "notes": ["With the defect in charge +1, some of its carriers may lie in one of the stack's own traps, and not on the defect; 4 bonds beyond the defect's own atoms have formed or broken, so the changes include a rearrangement of the stack.", "With the defect in charge 0, the carrier's largest share is on N278, to which the missing atom wasn't bonded; some of its carriers may lie in one of the stack's own traps, and not on the defect.", "An unpaired electron splits the lines of the atoms that it lies on, and the values are of the mean.", "No value is given where the hole pulls an empty level under the filled ones, and draws electrons into it, which sudden photoemission need not do. That is so in PBEsol for N155 in charge 0 and N272 in charge 0."], "conventions": "A shift is positive where the binding energy is higher, and counts from a layer's mean line in the clean stack: N 1s from that of the GaN. A mean line is that of the layer's regular inner atoms, with their mean initial state and the mean screening of up to three of them. A shift's initial-state part is that of the core's Kohn–Sham level in the ground state, and its final-state part is the rest, which comes from how the hole is screened. Each binding energy is calculated as a difference from the same line in a gas, and put on an absolute scale by the measured N 1s at 405.56 eV in NH₃ (as given in Huang, J. Chem. Theory Comput., 20, 7990, 2024). A shift uses no measured value. The valence edge of GaN is its bulk's, at the layer's middle in the clean stack, in each functional's own bands, and a crystal's includes spin–orbit coupling. Its distance from this cell's last filled level is our DFT code's, with r²SCAN's for PBEsol. A measurement from the Fermi level is higher by that level's height over the edge. An IAO charge is an atom's charge in our DFT code's intrinsic atomic orbitals, in HSE06, without the hole. Atoms keep their numbers in the clean stack. A depth counts from the plane that divides two layers, which an interface's own atoms can lie on either side of. Interface 1 is the Ga face, (0001), of GaN under Si₃N₄. Interface 2 is the N face, (000-1), of GaN under Si₃N₄. Added atoms follow the last. A change is an atom's binding energy with the defect, less its own in the clean stack. Places in Å count from the defect's centre, with z across the layers. A size check is what a cell of twice the area, relaxed again, would add to a line's initial-state part, going by the potential at that atom in our DFT code's HSE06. The values don't include it.", "mean_lines_of_the_clean_stack": [{"line": "N 1s", "layer": "GaN", "inner_atoms": 45, "of_which_a_hole_counts_in_the_mean": 1, "shift_eV": "the zero", "N 1s binding energy from the valence edge of GaN, eV": {"HSE06": 395.25, "r²SCAN": 395.7, "PBEsol": 396.15}, "standard_deviation_of_their_initial_state_shifts_in_PBEsol_eV": 0.08, "slope_of_the_layer's_initial_state_shifts_along_z_in_PBEsol_eV_per_nm": -0.04, "part of the line that is screening by the other layers, in the continuum model, eV": 0.02}, {"line": "N 1s", "layer": "amorphous Si₃N₄", "inner_atoms": 38, "of_which_a_hole_counts_in_the_mean": 3, "shift_eV": {"PBEsol": 0.1}, "N 1s binding energy from the valence edge of GaN, eV": {"HSE06": 395.39, "r²SCAN": 395.87, "PBEsol": 396.26}, "part of the line that is screening by the other layers, in the continuum model, eV": -0.03}], "the_same_atoms_in_the_clean_stack": [{"atom": "N155", "place": "1.5 Å into the amorphous Si₃N₄ from interface 1", "bonds_angstrom": {"H156": 1.044, "Si215": 1.785, "Si231": 1.893, "Ga150": 2.197}, "N 1s shift, eV": {"HSE06": 1.38, "r²SCAN": 1.39, "PBEsol": 1.23}, "parts_of_PBEsol's_shift_eV": {"initial_state": 0.59, "final_state": 0.64}}, {"atom": "N272", "place": "1.1 Å into the amorphous Si₃N₄ from interface 1", "bonds_angstrom": {"Si215": 1.707, "Si201": 1.753, "Ga139": 1.877}, "bond_angles_degrees": [89, 119, 125], "iao_charge": -1.07, "N 1s shift, eV": {"HSE06": -0.46, "r²SCAN": -0.45}, "parts_of_PBEsol's_shift_eV": {"initial_state": -1.04, "final_state": 0.56}}], "with_the_defect": [{"charge": "+1", "net_spin_moment_mu_B": 0, "place": "1.3 Å into the amorphous Si₃N₄ from interface 1", "new_bonds_angstrom": {"H160–Si201": 1.55, "Si201–N281": 2.13, "N272–N278": 1.64}, "broken_bonds_angstrom": {"Si201–N278": 2.34}, "atoms_with_a_hole": [{"atom": "N155", "which": "0.0 Å from the defect's centre", "place": "1.3 Å into the amorphous Si₃N₄ from interface 1", "bonds_angstrom": {"Si215": 1.728, "Si231": 1.758, "Ga150": 1.977}, "bond_angles_degrees": [89, 126, 133], "N 1s shift, eV": {"HSE06": 0.4}, "parts_of_PBEsol's_shift_eV": {"initial_state": -0.08, "final_state": 0.4}, "size_check_eV": 0.0}, {"atom": "N272", "which": "2.7 Å from the defect's centre", "place": "1.3 Å into the amorphous Si₃N₄ from interface 1", "bonds_angstrom": {"N278": 1.637, "Si215": 1.777, "Si201": 1.821, "Ga139": 2.064}, "iao_charge": -0.71, "parts_of_PBEsol's_shift_eV": {"initial_state": 1.61}, "size_check_eV": 0.05}], "near_atoms_angstrom": {"N155": [0.0, 0.0, 0.0], "Si215": [-1.44, -0.39, 0.88], "Si231": [-0.04, 1.61, 0.71], "Ga150": [0.64, -0.46, -1.81], "N278": [1.31, 1.24], "N272": [0.05], "N280": [1.07, 1.78, 2.06], "N134": [-1.08, -1.03, -2.57], "N266": [0.05, 2.97, -0.29], "N242": [2.14, -0.93, 1.95], "Ga139": [-2.35, 0.3, -1.96], "N129": [1.13, 1.25, -2.64], "H159": [2.75, 1.5, -0.39], "N289": [-1.98, -1.35, 2.13], "Ga145": [2.61, -2.13], "Si194": [2.31, 0.71, 2.48], "N238": [-1.53, -3.16, -0.15]}, "PBEsol's initial-state changes of the near atoms' lines, with no hole, eV": {"Si231 2p": 0.05, "N266 1s": 0.1, "N242 1s": -0.07, "Ga139 2p": 0.8}}, {"charge": "0", "net_spin_moment_mu_B": 1, "hirshfeld_spins_in_dft's_HSE06": {"N272": 0.1}, "place": "1.3 Å into the amorphous Si₃N₄ from interface 1", "new_bonds_angstrom": {"H160–Si201": 1.56}, "broken_bonds_angstrom": {"Si201–N278": 2.66}, "atoms_with_a_hole": [{"atom": "N155", "which": "0.0 Å from the defect's centre", "place": "1.3 Å into the amorphous Si₃N₄ from interface 1", "bonds_angstrom": {"Si215": 1.744, "Si231": 1.755, "Ga150": 1.968}, "bond_angles_degrees": [87, 131, 133], "iao_charge": -1.0, "size_check_eV": -0.01}, {"atom": "N272", "which": "2.8 Å from the defect's centre", "place": "1.2 Å into the amorphous Si₃N₄ from interface 1", "bonds_angstrom": {"Si201": 1.715, "Si215": 1.719, "Ga139": 1.902}, "bond_angles_degrees": [111, 113, 127], "iao_charge": -1.05, "change_eV": {"HSE06": -0.01, "r²SCAN": -0.04}, "size_check_eV": 0.0}], "near_atoms_angstrom": {"N155": [0.0, 0.0, 0.0], "Si215": [-1.5, -0.26, 0.86], "Si231": [0.09, 1.55, 0.82], "Ga150": [0.64, -0.54, -1.78], "N278": [-1.46, 1.33, 1.64], "N272": [-2.83, -0.15], "N266": [0.1, 2.87, -0.25], "N280": [1.24, 1.73, 2.11], "N134": [-1.05, -1.16, -2.6], "N242": [2.21, -0.98, 1.94], "N129": [1.16, 1.14], "Ga139": [-2.39, -2.0], "N289": [-1.93, -1.37, 2.09], "H159": [2.81, 1.42, -0.39], "Ga145": [2.47, -2.08], "Si194": [0.65, 2.5], "N238": [-1.48, -3.31, -0.19]}, "PBEsol's initial-state changes of the near atoms' lines, with no hole, eV": {"N242 1s": -0.4, "N129 1s": -0.2, "N289 1s": -0.04}}, {"charge": "−1", "net_spin_moment_mu_B": 0, "place": "1.3 Å into the amorphous Si₃N₄ from interface 1", "atoms_with_a_hole": [{"atom": "N155", "which": "0.0 Å from the defect's centre", "place": "1.3 Å into the amorphous Si₃N₄ from interface 1", "bonds_angstrom": {"Si215": 1.721, "Si231": 1.769, "Ga150": 1.97}, "bond_angles_degrees": [87, 129, 133], "iao_charge": -1.02, "N 1s shift, eV": {"HSE06": -0.71, "PBEsol": -0.68}, "parts_of_PBEsol's_shift_eV": {"initial_state": -1.12, "final_state": 0.44}, "change_eV": {"HSE06": -2.09, "r²SCAN": -2.06, "PBEsol": -1.9}, "parts_of_PBEsol's_change_eV": {"initial_state": -1.7, "final_state": -0.2}, "size_check_eV": 0.0}, {"atom": "N272", "which": "2.9 Å from the defect's centre", "place": "1.1 Å into the amorphous Si₃N₄ from interface 1", "bonds_angstrom": {"Si215": 1.734, "Si201": 1.738, "Ga139": 1.88}, "bond_angles_degrees": [88, 112, 125], "iao_charge": -1.07, "N 1s shift, eV": {"HSE06": -1.04, "r²SCAN": -1.0, "PBEsol": -1.0}, "parts_of_PBEsol's_shift_eV": {"initial_state": -1.53}, "change_eV": {"HSE06": -0.57, "r²SCAN": -0.55, "PBEsol": -0.52}, "parts_of_PBEsol's_change_eV": {"final_state": -0.03}, "size_check_eV": -0.01}], "near_atoms_angstrom": {"N155": [0.0, 0.0, 0.0], "Si215": [-1.49, 0.77], "Si231": [-0.07, 1.56, 0.84], "Ga150": [-1.79], "N278": [-1.66, 1.28, 1.5], "N266": [0.03, 2.88], "N272": [-2.89, -0.1], "N280": [1.17, 1.74, 2.09], "N134": [-1.05, -1.16, -2.63], "N242": [2.21, -0.96, 1.91], "N129": [1.14, 1.16, -2.66], "N289": [-1.89, -1.38, 2.11], "H159": [2.8, 1.45, -0.41], "Ga139": [0.07], "Ga145": [2.47, -2.08], "Si194": [2.42, 0.68, 2.45], "Si201": [-3.28, 1.23, 0.82]}, "PBEsol's initial-state changes of the near atoms' lines, with no hole, eV": {"N155 1s": -1.7, "Si215 2p": -0.71, "Si231 2p": -0.84, "Ga150 2p": -0.73, "N278 1s": -0.6, "N266 1s": -0.52, "N280 1s": -0.51, "N134 1s": -0.47, "N242 1s": -0.68, "N129 1s": -0.47, "N289 1s": -0.44, "Ga139 2p": -0.39, "Ga145 2p": -0.4, "Si194 2p": -0.5}}], "agreement_of_the_functionals_on_the_changes": {"margin": 0.1, "all methods": {"on_each_atom's_sign": {"agree": 5, "disagree": 0, "too_close_to_tell": 1}, "on_each_pair's_order": {"agree": 15, "disagree": 0}}, "r²SCAN against HSE06": {"on_each_atom's_sign": {"agree": 5, "disagree": 0, "too_close_to_tell": 1}, "on_each_pair's_order": {"agree": 15, "disagree": 0}, "mean_difference": -0.0133, "mean_absolute_difference_as_percent_of_the_mean_size": 2.3, "mean_absolute_difference_in_changes_between_atoms_as_percent_of_their_mean_size": 2.3}, "PBEsol against HSE06": {"on_each_atom's_sign": {"agree": 4, "disagree": 0}, "on_each_pair's_order": {"agree": 6, "disagree": 0}, "mean_difference": 0.035, "mean_absolute_difference_as_percent_of_the_mean_size": 8.1, "mean_absolute_difference_in_changes_between_atoms_as_percent_of_their_mean_size": 8.0}}, "median minutes for one hole on 32 CPUs, with each functional starting from the last one's orbitals": {"PBEsol": 6.2, "r²SCAN": 6.7, "HSE06": 51.1}, "run_times": ["single points of the ground state in VASP, in PBEsol, then r²SCAN, then HSE06, 4 runs (291 to 292 atoms): 4,094 to 9,689 s each on 32 vCPUs (AMD EPYC, Intel Xeon).", "single points with a core hole in VASP, in PBEsol, then r²SCAN, then HSE06, 12 runs (291 to 292 atoms): 1,924 to 10,941 s each on 32 vCPUs (AMD EPYC, Intel Xeon)."]}